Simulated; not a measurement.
{"formula": "HoZn3P3", "space_group": "P6_3/mmc", "property": "relaxed structure and formation energy", "method": {"name": "r²SCAN", "program": "our DFT code", "known_error": "On compounds of trivalent lanthanides with 4f in the core in our tests, it missed measured volumes by 1.5% and five formation enthalpies by 0.1 eV per atom on average. Its competing phases and elements may have used any of our builds. Put on one zero, their energies agreed within 0.13 meV per atom in nine of ten, but about one magnetic run in fifty ended in another state."}, "notes": ["A learned potential took the relaxation's first steps, and DFT finished it. No distortion of lower symmetry was looked for, except any that an order of spins or orbitals brings, so the crystal may be unstable against one.", "The hull is built from a list of measured and predicted phases of these elements, in the same method. Most of those were relaxed by a learned potential and then loosely by DFT, which in a few left the potential's cell as it was.", "A label such as Zn1 counts that element's sites, in the structure's order.", "Our list of phases has no other structure of this formula, so none was compared.", "The relaxed crystal is itself among the listed phases, one from the Materials Project.", "Ho is calculated as trivalent, with its 4f electrons held in the core, so their moment and levels are left out. Its PAW file is pslibrary's, regenerated with an added f projector that was set by agreement with VASP.", "Holding 4f in the core leaves false steps in formation energy from one lanthanide to the next. The energy above the hull mostly cancels these steps. A frozen 4f shell overstates the lanthanides' contraction. In our r²SCAN tests against measured cells, insulators' volumes were typically 2% too large with Pr or Nd and 1 to 2% too small with Dy to Tm, against 0.5% too large with Y, La or Lu."], "caution": "Some of these results are doubtful; see the notes after them.", "structure": {"cell": {"a": 3.963, "c": 19.732}, "sites": [["Ho", "2a", 0, 0, 0], ["Zn", "2c", "1/3", "2/3", 0.25], ["Zn", "4f", "1/3", "2/3", 0.6286], ["P", "2d", "1/3", "2/3", 0.75], ["P", "4f", "1/3", "2/3", 0.084]], "relaxed_in": "r²SCAN", "before_relaxation": {"source": "a calculated one from the Materials Project", "space_group": "P6_3/mmc", "cell": {"a": 3.963, "c": 19.747}, "sites": [["Ho", "2a", 0, 0, 0], ["Zn", "2c", "1/3", "2/3", 0.25], ["Zn", "4f", "1/3", "2/3", 0.6285], ["P", "2d", "1/3", "2/3", 0.75], ["P", "4f", "1/3", "2/3", 0.0839]]}}, "values": {"formation_energy_eV_per_atom": -0.75, "energy_above_hull_meV_per_atom": 0, "band_gap_eV": 0.45, "gap_is_direct": false, "least_direct_gap_eV": 1.52, "density_g_per_cm3": 5.62, "volume_Å3_per_atom": 19.17, "magnetic_order_without_4f_moments": "none", "dimensions_of_bonding": 3, "is_polar": false, "nearest_neighbours_Å": {"Zn–P": 2.29, "Ho–P": 2.82}, "neighbours": {"Ho": "6 P at 2.82 Å [HoP₆ octahedron]", "Zn1": "3 P at 2.29 Å [ZnP₃ trigonal plane]", "Zn2": "4 P (1 at 2.40 and 3 at 2.45 Å) [ZnP₄ tetrahedron]", "P1": "5 Zn (3 at 2.29 and 2 at 2.40 Å)", "P2": "3 Zn at 2.45 Å and 3 Ho at 2.82 Å"}, "shortest_distances_of_other_pairs_Å": {"Zn–Zn": 3.31, "Ho–Zn": 3.42, "Ho–Ho": 3.96}, "lowest_mixture_of_other_formulas": [{"formula": "Zn3P2", "space_group": "P4_2/nmc", "share_of_atoms": 0.714, "formation_energy_eV_per_atom": -0.277, "structure_is_from": "the Materials Project"}, {"formula": "HoP", "space_group": "Fm-3m", "share_of_atoms": 0.286, "formation_energy_eV_per_atom": -1.876, "structure_is_from": "the Materials Project"}], "energy_above_that_mixture_meV_per_atom": -17}, "notes_on_the_results": {"notes": ["With a gap as narrow as this crystal's, r²SCAN can put the wrong valley lowest, as it does in Ge.", "Through its 6 P, Ho shares edges with 6 Ho and 6 Zn, and corners with 6 Zn. Through its 3 P, Zn1 shares corners with 12 Zn (Zn–P–Zn 90 to 120°). Through its 4 P, Zn2 shares edges with 3 Ho, and corners with 3 Ho and 10 Zn (Zn–P–Zn 90 to 180°).", "The formation energy is relative to hcp Ho (taken without spin, though weak 5d moments would lower that metal by about 20 meV per atom in r²SCAN with 4f frozen), hcp Zn and black P (measured enthalpies usually start from red P or else from white P, which lies higher).", "No moments survive from a start with parallel spins.", "The band gap is indirect, from Γ to M. The least direct gap lies at Γ.", "In r²SCAN, a gap as narrow as this crystal's is often half the real one, or less."]}, "run_times": {"relaxation_and_ground_state": ["The learned potential PET-OMat, first guess at the structure, which DFT may not use (14 atoms): 11 s on 4 vCPUs (AMD EPYC).", "Our DFT code, r²SCAN single point, 2 runs (14 atoms): 9 s (200 k-points) and 21 s (72 k-points, spin-polarised) on 4 vCPUs.", "Our DFT code, r²SCAN relaxation (14 atoms, 128 k-points, 6 steps): 13 s on 4 vCPUs (Intel Xeon 6975P-C).", "Our DFT code, r²SCAN single point with band energies (14 atoms, 128 k-points, bands at 66 k-points): 9 s on 16 vCPUs (Intel Xeon).", "Our DFT code, r²SCAN single point with band energies (14 atoms, 128 k-points, bands at 8 k-points): 21 s on 4 vCPUs (Intel Xeon).", "Together these used 7.4 vCPU-minutes."]}}